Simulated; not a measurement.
{"formula": "Bi2NiMnO6", "space_group": "C2/c", "property": "magnetic ground state among collinear orders", "method": {"name": "r²SCAN+U (U = 2.4 eV on Ni and 1.7 eV on Mn)", "program": "dft", "known_error": "On oxides and halides with a U in our tests, it told rightly whether a magnet has a net moment or is an antiferromagnet in 158 of 184, missed measured ordered moments by 0.3 μB on average, and gave an order to 10 of 11 that really have none."}, "notes": ["The moments are spins alone, and a site's is that within a sphere whose radius is about 0.4 of its atom's shortest bond.", "The values with spin–orbit coupling rest on a further run, with no atom moved and the spins started along c. All the others leave it out.", "In our tests on oxides, the gap in r²SCAN with a U missed measured ones by 0.5 eV on average, and was about as often too wide as too narrow."], "caution": "Some of these results are doubtful; see the notes after them.", "structure": {"cell": {"a": 9.479, "b": 5.432, "c": 9.583, "beta": 107.8}, "sites": [["Bi", "8f", 0.1324, 0.2206, 0.6248], ["Ni", "4e", 0, 0.2379, 0.25], ["Mn", "4c", 0.25, 0.25, 0], ["O", "8f", 0.0912, 0.1938, 0.0819], ["O", "8f", 0.1512, 0.0382, 0.8426], ["O", "8f", 0.1604, 0.4648, 0.3862]], "relaxed_in": "r²SCAN+U (U = 2.4 eV on Ni and 1.7 eV on Mn)", "starting_structure": "a calculated one from the Materials Project"}, "values": {"magnetic_order": "ferromagnetic", "kind_of_order_is_decided_in_this_method": true, "net_moment_μB_per_formula_unit": 5.0, "magnetisation_T": 0.5, "site_moments_μB": {"Ni": 1.67, "Mn": 2.73}, "with_spin_orbit": {"sizes_of_spin_moments_μB": {"Ni": 1.67, "Mn": 2.72}, "net_spin_moment_μB_per_formula_unit": 4.99}, "without_it_on_the_same_k_points": {"sizes_of_spin_moments_μB": {"Ni": 1.67, "Mn": 2.73}, "net_spin_moment_μB_per_formula_unit": 5.0}, "list_of_orders": [{"order": "parallel spins", "energy_meV_per_magnetic_atom": 0}, {"order": "spins opposed in 1/4 of the Mn–Ni pairs at 3.86 Å and none at 3.95 Å", "energy_meV_per_magnetic_atom": 6.4}, {"order": "spins opposed in half of the Mn–Ni pairs at 3.86 Å and none at 3.95 Å", "energy_meV_per_magnetic_atom": 14.7}, {"order": "spins opposed in 1/4 of the Mn–Ni pairs at 3.86 Å and half at 3.95 Å", "energy_meV_per_magnetic_atom": 24}, {"order": "Mn opposed to Ni (spins opposed in all of the Mn–Ni pairs at 3.86 Å and all at 3.95 Å)", "energy_meV_per_magnetic_atom": 62}]}, "measured": ["Measured on Bi2NiMnO6 (monoclinic double perovskite, C2): saturation moment per atom 0.41 μB (ceramic, 5 K, magnetic hysteresis loop).", "Measured on Bi2NiMnO6 (monoclinic rock-salt ordered double perovskite, C2): saturation moment per atom 0.41 μB (ceramic, 5 K, SQUID magnetometry).", "Measured on Bi2NiMnO6 (C2): saturation moment per atom 0.4 μB (bulk)."], "ground_state": {"method": "r²SCAN+U", "program": "dft", "energy_above_hull_meV_per_atom": 15}, "notes_on_the_results": {"notes": ["By their coarse meshes of k-points, the list's energies can be several meV off.", "The crystal's relaxation began in space group C2 with 20 atoms in the primitive cell, and ended within 0.03 Å of the higher symmetry of space group C2/c.", "The pairs that O bridges at over 140° are Mn–O–Ni at 3.86 Å (150 to 152°) and 3.95 Å (160°).", "This is the lowest state found from 11 collinear starts. The list's distances and energies, per Ni or Mn atom, are from rougher runs with fewer k-points, on the structure relaxed from parallel spins. With the two compared states relaxed and with the full k-points, the best other state of short period lies 13.3 meV per Ni or Mn atom higher. An order that turns over less often, as with two layers up and two down, lies closer to parallel spins, at +5.7 meV per Ni or Mn atom with the full k-points, but isn't counted as the best other state. The list leaves out further states, from +26 up."]}}